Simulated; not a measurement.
{"formula": "La15Rh5Cd2", "space_group": "R3m", "property": "relaxed structure and formation energy", "method": {"name": "r²SCAN", "program": "dft", "known_error": "On alloys and other crystals with few anions or none in our tests, it missed measured formation enthalpies by 0.05 eV per atom and volumes by 1.5% on average. Its competing phases and elements may have used any of our builds. Put on one zero, their energies agreed within 0.13 meV per atom in nine of ten, but about one magnetic run in fifty ended in another state."}, "notes": ["The hull is built from a list of measured and predicted phases of these elements, in the same method. Most of those were relaxed by a learned potential and then loosely by DFT, which in a few left the potential's cell as it was.", "In our tests the cohesive energies of 22 transition metals missed by 0.4 eV per atom on average, and a compound carries its elements' errors in proportion.", "The states at the Fermi level are averaged over about 0.1 eV.", "A label such as La1 counts that element's sites, in the structure's order.", "The formation energy is relative to double hcp La, fcc Rh and hcp Cd.", "Our list of phases has no other structure of this formula, so none was compared."], "values": {"formation_energy_eV_per_atom": -0.525, "energy_above_hull_meV_per_atom": 0, "cohesive_energy_eV_per_atom": 4.54, "band_gap_eV": 0.0, "states_at_fermi_level_per_eV_per_atom": 0.96, "unenhanced_sommerfeld_coefficient_mJ_per_K2_per_mol_of_atoms": 2.26, "density_g_per_cm3": 7.1, "volume_Å3_per_atom": 30.0, "magnetic_order": "none", "dimensions_of_bonding": 3, "is_polar": true, "nearest_neighbours_Å": {"La–Rh": 2.81, "Cd–Cd": 3.17, "La–Cd": 3.46}, "neighbours": {"La1": "3 Rh at 3.01 Å and 9 La (3 at 3.61, 3 at 3.86 and 3 at 3.95 Å)", "La2 and La8": "3 Rh at 2.93 to 3.01 Å, 3 Cd at 3.56 to 3.63 Å and 9 La at 3.57 to 3.99 Å", "La3": "3 Rh at 2.98 Å and 12 La at 3.63 to 4.23 Å", "La4": "4 Rh (2 at 2.91 and 2 at 3.72 Å, the nearest two 97° apart) and 10 La at 3.58 to 3.87 Å", "La5": "2 Rh at 3.38 and 3.64 Å, 2 Cd at 3.49 Å and 10 La at 3.57 to 3.85 Å", "La6": "2 Rh at 2.81 and 2.88 Å (153° apart), 2 Cd at 3.72 Å and 10 La at 3.78 to 3.90 Å", "La7 and La11": "3 Rh at 2.92 to 3.26 Å and 11 La at 3.77 to 3.95 Å", "La9": "4 Rh (2 at 2.87 and 2 at 3.70 Å, the nearest two 101° apart), 1 Cd at 3.46 Å and 10 La at 3.61 to 3.90 Å", "La10": "3 Rh (2 at 2.88 and 1 at 3.61 Å, the nearest two 156° apart), 10 La at 3.70 to 3.90 Å and 2 Cd at 3.71 and 3.79 Å", "La12": "1 Cd at 3.46 Å, 11 La at 3.58 to 4.23 Å and 2 Rh at 3.64 Å", "Rh1 and Rh2": "9 La (6 at 2.87 to 3.09 and 3 at 3.61 to 3.72 Å)", "Rh3": "9 La at 2.88 to 3.70 Å", "Rh4": "8 La (6 at 2.81 to 3.00 and 2 at 3.64 Å)", "Cd1 and Cd2": "3 Cd at 3.17 Å and 9 La at 3.46 to 3.79 Å [icosahedron]"}, "lowest_mixture_of_other_formulas": [{"formula": "La23Rh7Cd4", "space_group": "P6_3mc", "share_of_atoms": 0.773, "formation_energy_eV_per_atom": -0.507, "structure_is_from": "the Materials Project"}, {"formula": "La7Rh3", "space_group": "P6_3mc", "share_of_atoms": 0.227, "formation_energy_eV_per_atom": -0.572, "structure_is_from": "the Materials Project"}], "energy_above_that_mixture_meV_per_atom": -3}, "structure": {"cell": {"a": 10.131, "c": 44.56}, "sites": [["La", "3a", 0, 0, 0], ["La", "3a", 0, 0, 0.1544], ["La", "3a", 0, 0, 0.4093], ["La", "9b", 0.1274, 0.8726, 0.0837], ["La", "9b", 0.1264, 0.8736, 0.5605], ["La", "9b", 0.1258, 0.8742, 0.8453], ["La", "9b", 0.1268, 0.8732, 0.702], ["La", "9b", 0.1313, 0.8687, 0.9304], ["La", "9b", 0.2049, 0.7951, 0.007], ["La", "9b", 0.207, 0.793, 0.2977], ["La", "9b", 0.2083, 0.7917, 0.4398], ["La", "9b", 0.2091, 0.7909, 0.1574], ["Rh", "3a", 0, 0, 0.8869], ["Rh", "9b", 0.1458, 0.8542, 0.3751], ["Rh", "9b", 0.1853, 0.8147, 0.6327], ["Rh", "9b", 0.1894, 0.8106, 0.7875], ["Cd", "3a", 0, 0, 0.2812], ["Cd", "9b", 0.1042, 0.8958, 0.2231]], "relaxed_in": "r²SCAN", "before_relaxation": {"source": "a calculated one from the Materials Project", "space_group": "R3m", "cell": {"a": 10.189, "c": 44.516}, "sites": [["La", "3a", 0, 0, 0], ["La", "3a", 0, 0, 0.1535], ["La", "3a", 0, 0, 0.4096], ["La", "9b", 0.126, 0.874, 0.0819], ["La", "9b", 0.1258, 0.8742, 0.56], ["La", "9b", 0.1257, 0.8743, 0.8449], ["La", "9b", 0.1268, 0.8732, 0.7013], ["La", "9b", 0.1314, 0.8686, 0.9301], ["La", "9b", 0.2059, 0.7941, 0.0062], ["La", "9b", 0.2071, 0.7929, 0.2975], ["La", "9b", 0.2083, 0.7917, 0.439], ["La", "9b", 0.2094, 0.7906, 0.1558], ["Rh", "3a", 0, 0, 0.8876], ["Rh", "9b", 0.1452, 0.8548, 0.3748], ["Rh", "9b", 0.1863, 0.8137, 0.633], ["Rh", "9b", 0.1904, 0.8096, 0.7862], ["Cd", "3a", 0, 0, 0.2804], ["Cd", "9b", 0.1058, 0.8942, 0.2225]]}}, "notes_on_the_results": {"notes": ["DFT reaches this structure both by itself and after a learned potential has taken the relaxation's first steps. No distortion of lower symmetry was looked for, except any that an order of spins or orbitals brings, so the crystal may be unstable against one.", "The relaxed crystal is itself among the listed phases, one from the Materials Project, and the Materials Project or the COD lists a sample in its space group.", "No lower state came from starting with parallel or opposed spins. The relaxation ended with a net 0.13 μB in its cell of 44 atoms, which counts as only a trace, so the final run had no spin."]}, "run_times": {"relaxation_and_ground_state": ["The learned potential PET-MAD, first guess at the structure, which DFT may not use (44 atoms): 12 s on 4 vCPUs (Intel Xeon).", "r²SCAN single point, 23 runs: from 40 s (44 atoms, 36 k-points, light settings) to 35 min (88 atoms, 18 k-points, spin-polarised, light settings) on 16 vCPUs (Intel Xeon), summing to 3.7 h.", "r²SCAN relaxation, 4 runs (44 atoms, spin-polarised): from 8.2 min (16 k-points, 5 steps) to 27 min (32 k-points, 8 steps) on 16 vCPUs (Intel Xeon), summing to 67 min.", "r²SCAN single point with band energies (44 atoms, 49 k-points, bands at 39 k-points): 3.4 min on 16 vCPUs (Intel Xeon).", "Together these used 77 vCPU-hours."]}}